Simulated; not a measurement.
{"material": "amorphous SiO₂/largely crystalline HfO₂ with an oxide layer of 50% Nd and 50% W", "family": "dipole layers between amorphous silica and largely crystalline hafnia", "design": {"dopant": "W", "codopant": "Nd", "share": 50}, "added_cations_1e14_per_cm2": {"Nd": 3.63, "W": 3.63}, "method": "Learned potentials made this structure. NEP89 quenched the two films, and PET-MAD relaxed them, and then, with every mass set to 25 u, melted the middle of the stack at 5000 K, held it at 3200 K for 4.5 ps, cooled it to 1400 K in 9 ps and then to 100 K, and relaxed it. r²SCAN in our DFT code at 500 eV (PAW, Γ point, dipole correction) then relaxed it for up to 12 steps, towards 0.12 eV/Å. Atoms tagged 0 stayed where the potentials put them, and those tagged 2 moved as one body. The undoped stacks' and crystalline oxides' values were calculated beforehand in our DFT code, with the same PAW files. A threshold shift is the vacuum step of a blank, which is the same stack with a layer of HfO₂, less this stack's. The learned potential is poor for open 4f shells, so it melted La in place of Nd, and only the DFT relaxation tells the two apart. There Nd is trivalent, with its 4f electrons held in the core, so their levels are left out of the gap.", "check_against_measurements": "This method missed its check: for six elements, differences between mean shifts were 0.32 V off, where 0.25 was allowed and predicting no change gives 0.44. That supports a large change's direction, and not its size. The other quantities are unchecked. No measured shift was compared for Nd. No measured shift was compared for W.", "limits": "There is no silicon channel, gate metal or fixed charge, and the layer was put at the interface by hand. The potentials have no explicit long-range electrostatics. PET-MAD's energies favour large dipoles more than r²SCAN's do, so it probably exaggerates differences between layers. The slab's free faces can set its gap. The melt's height is fixed by an assumed volume for each oxide, which the added thickness mostly repeats.", "note": "This is one small glass. Its step scatters from glass to glass by 0.6 to 1.2 V, depending on the layer, so only the mean of many is a prediction. A state's shares are as our DFT code divides it among the atoms, and another division would give other shares.", "caution": "Some of these results are doubtful; see the notes after them.", "zero_of_the_shifts": "The blank only adds HfO₂ to HfO₂, which should shift nothing, yet its vacuum step lies 0.26 ± 0.05 V from that of the stack with no layer, for an unknown cause. So the zero of these shifts is unsure by about that much, and those from the blank were mostly more negative than the measured ones.", "threshold_shift_of_all_cells_V": {"mean": -0.322, "standard_error": 0.081, "cells": 128, "mean_from_the_stack_with_no_layer": -0.058}, "r2SCAN": {"vacuum_step_hafnia_less_silica_eV": -1.559, "slab_gap_eV": 3.309, "highest_filled_state_shares": {"O": 0.95, "Si": 0.02, "Hf": 0.01, "Nd": 0.02, "W": 0.01}, "lowest_empty_state_shares": {"O": 0.38, "Si": 0.0, "Hf": 0.03, "Nd": 0.06, "W": 0.54}, "threshold_shift_V": 0.04, "largest_force_left_eV_per_angstrom": 0.421, "dopants": {"Nd": {"effective_coordination_number": 5.32, "oxygen_bond_angstrom": 2.384, "share_of_its_oxygens_on_Si": 0.18, "share_of_its_oxygens_on_Hf": 0.45}, "W": {"effective_coordination_number": 4.53, "oxygen_bond_angstrom": 1.839, "share_of_its_oxygens_on_Si": 0.26, "share_of_its_oxygens_on_Hf": 0.32}}, "Si_O_Si_bridges": 43, "oxygens_on_one_Si": 10, "O_O_bonds": 0}, "structure_from_the_learned_potentials": {"cell_angstrom": [10.5, 10.5, 30.0], "elements": "O Si O Si O O O Si O O Si Si O O Si Si O Si O Si O O O O O O Si O O Si Si O Si O O O O O O O O O Si O Si Si Si Si O O O O O O O O Si Si O O O O Si Si O O Si O O O O Si O O Hf O Hf O O O O O O O Hf Hf O Hf O O O O O O O O O O O Hf O Hf O O O Hf Hf O Hf O Hf O O O O Hf O O O O O Hf Hf Hf O Hf O Hf O O O O O Hf Hf O Hf Hf Hf O Hf O Hf O O O Nd O Nd O O W O O Nd O O O W O O O Nd O W O O O O W", "tags": "10011010111001110001011000111001110010000001100101111000100010110011111012112111111111122212211122222221211122212221212122211111222121122221112211111111111111111111111111", "positions_angstrom": [[4.486, 0.547, 11.403], [8.084, 5.656, 6.602], [2.458, 1.23, 7.798], [1.353, 0.85, 12.195], [4.164, 6.354, 9.985], [4.621, 7.228, 5.507], [2.342, 3.114, 9.853], [8.967, 0.831, 7.186], [5.244, 6.146, 12.397], [4.124, 8.416, 11.82], [2.712, 3.445, 11.396], [7.81, 8.662, 6.803], [7.625, 8.585, 8.436], [9.639, 4.252, 10.13], [4.927, 7.166, 11.18], [6.588, 9.164, 9.544], [8.011, 5.58, 8.23], [2.859, 3.557, 5.769], [8.404, 7.239, 6.275], [9.1, 4.784, 11.602], [5.014, 1.647, 7.244], [8.452, 6.135, 10.871], [7.928, 9.172, 12.922], [6.356, 9.006, 6.171], [0.539, 3.223, 7.966], [4.599, 8.04, 7.97], [5.286, 1.965, 11.287], [8.158, 3.754, 12.343], [6.147, 7.872, 10.39], [5.016, 5.669, 5.921], [3.93, 6.607, 8.396], [7.186, 10.191, 10.644], [1.231, 7.391, 9.223], [2.245, 4.894, 11.901], [9.648, 1.973, 6.237], [4.716, 5.544, 7.498], [0.984, 0.699, 10.603], [10.43, 6.488, 8.954], [6.643, 5.344, 5.837], [5.637, 10.237, 8.76], [2.336, 6.854, 8.154], [2.965, 3.714, 7.38], [6.07, 1.26, 8.391], [6.278, 1.987, 12.57], [5.735, 5.972, 13.95], [10.417, 3.417, 6.447], [4.815, 8.59, 6.441], [8.392, 10.148, 11.698], [9.85, 0.458, 8.48], [7.137, 6.884, 13.954], [1.141, 8.516, 16.953], [2.011, 2.314, 12.332], [1.674, 7.186, 10.779], [3.967, 4.629, 5.174], [7.546, 1.38, 7.744], [0.984, 8.976, 9.046], [3.99, 9.899, 12.439], [3.644, 0.997, 6.656], [3.87, 9.921, 6.226], [9.304, 4.615, 6.217], [4.31, 3.232, 11.511], [1.226, 3.705, 5.465], [9.112, 5.663, 9.418], [7.81, 2.313, 12.988], [8.76, 9.914, 6.398], [3.258, 1.998, 5.409], [0.103, 10.185, 9.691], [2.37, 10.089, 12.565], [5.928, 2.113, 9.782], [8.079, 2.383, 14.592], [8.641, 1.154, 12.211], [2.073, 2.758, 8.332], [10.357, 4.706, 18.99], [3.254, 8.987, 23.004], [8.696, 3.407, 19.399], [8.529, 10.396, 20.61], [1.501, 7.872, 23.29], [1.57, 2.26, 21.189], [0.331, 0.599, 13.396], [10.372, 2.181, 19.329], [8.522, 2.406, 21.178], [1.676, 3.47, 17.494], [5.053, 2.505, 21.172], [5.296, 3.956, 17.208], [3.51, 0.987, 20.722], [3.014, 6.502, 20.707], [5.19, 10.494, 20.384], [10.252, 10.459, 24.393], [8.5, 4.057, 24.819], [4.999, 4.056, 24.826], [9.868, 7.255, 18.829], [8.503, 1.251, 24.768], [1.504, 9.311, 24.817], [6.608, 8.741, 15.825], [1.364, 7.593, 21.173], [1.392, 5.096, 20.948], [10.251, 8.987, 23.004], [8.5, 9.309, 24.819], [5.001, 6.5, 24.769], [3.253, 5.207, 24.395], [10.248, 1.21, 22.808], [3.254, 10.456, 24.396], [1.498, 6.501, 24.762], [0.049, 9.812, 19.045], [1.497, 1.252, 24.765], [0.016, 0.752, 20.667], [6.885, 3.618, 15.988], [3.324, 2.264, 19.187], [6.752, 10.457, 24.395], [3.254, 3.737, 23.004], [8.5, 2.621, 23.293], [7.642, 5.447, 16.653], [6.748, 3.738, 23.005], [3.253, 1.21, 22.813], [5.002, 9.308, 24.822], [1.615, 3.59, 19.602], [6.746, 6.461, 22.813], [8.096, 10.263, 17.858], [6.749, 8.988, 23.003], [2.926, 10.302, 17.779], [10.251, 6.459, 22.809], [8.5, 7.872, 23.293], [6.75, 5.206, 24.397], [8.629, 8.878, 19.2], [4.91, 7.29, 21.142], [10.185, 6.247, 20.596], [6.146, 4.452, 14.344], [8.477, 1.033, 16.428], [1.504, 4.059, 24.819], [3.253, 6.46, 22.811], [5.005, 1.251, 24.771], [8.578, 3.037, 17.273], [8.503, 6.498, 24.763], [4.982, 3.546, 19.154], [6.8, 6.566, 20.662], [10.252, 3.735, 23.004], [5.001, 7.87, 23.294], [1.503, 2.621, 23.291], [10.252, 5.207, 24.392], [10.265, 5.219, 12.653], [6.811, 1.098, 20.736], [6.952, 7.748, 19.005], [5.0, 2.62, 23.296], [6.75, 1.212, 22.811], [1.926, 10.296, 20.354], [3.36, 4.856, 19.486], [5.682, 6.541, 17.276], [2.782, 1.884, 15.372], [9.892, 5.68, 16.831], [9.32, 7.533, 15.357], [0.487, 3.925, 15.151], [7.902, 8.426, 14.653], [6.803, 2.467, 19.237], [5.962, 5.252, 19.462], [0.723, 9.186, 14.484], [0.013, 7.826, 12.746], [2.086, 6.896, 13.85], [0.115, 1.257, 16.357], [1.166, 6.467, 12.43], [8.878, 10.033, 15.123], [6.457, 1.55, 16.316], [8.572, 7.688, 21.128], [4.648, 0.36, 15.95], [2.816, 7.766, 19.014], [1.776, 9.165, 18.484], [4.874, 6.558, 15.175], [8.4, 5.132, 20.54], [9.602, 9.549, 10.809], [4.579, 10.052, 13.93], [1.268, 2.594, 16.003]]}, "structure_after_r2SCAN": {"cell_angstrom": [10.5, 10.5, 30.0], "elements": "O Si O Si O O O Si O O Si Si O O Si Si O Si O Si O O O O O O Si O O Si Si O Si O O O O O O O O O Si O Si Si Si Si O O O O O O O O Si Si O O O O Si Si O O Si O O O O Si O O Hf O Hf O O O O O O O Hf Hf O Hf O O O O O O O O O O O Hf O Hf O O O Hf Hf O Hf O Hf O O O O Hf O O O O O Hf Hf Hf O Hf O Hf O O O O O Hf Hf O Hf Hf Hf O Hf O Hf O O O Nd O Nd O O W O O Nd O O O W O O O Nd O W O O O O W", "tags": "10011010111001110001011000111001110010000001100101111000100010110011111012112111111111122212211122222221211122212221212122211111222121122221112211111111111111111111111111", "positions_angstrom": [[4.44, 0.511, 11.379], [8.084, 5.656, 6.602], [2.458, 1.23, 7.798], [1.409, 0.862, 12.248], [4.151, 6.27, 9.952], [4.621, 7.228, 5.507], [2.392, 3.093, 9.847], [8.967, 0.831, 7.186], [5.334, 6.08, 12.258], [4.038, 8.341, 11.645], [2.79, 3.443, 11.376], [7.81, 8.662, 6.803], [7.625, 8.585, 8.436], [9.751, 4.251, 10.062], [4.931, 7.108, 11.101], [6.561, 9.138, 9.512], [8.011, 5.58, 8.23], [2.859, 3.557, 5.769], [8.404, 7.239, 6.275], [9.182, 4.704, 11.54], [5.014, 1.647, 7.244], [8.453, 6.038, 10.866], [7.857, 8.895, 12.789], [6.356, 9.006, 6.171], [0.539, 3.223, 7.966], [4.599, 8.04, 7.97], [5.305, 1.891, 11.261], [8.351, 3.51, 12.155], [6.14, 7.819, 10.316], [5.016, 5.669, 5.921], [3.93, 6.607, 8.396], [7.155, 10.136, 10.632], [1.227, 7.393, 9.212], [2.28, 4.885, 11.868], [9.648, 1.973, 6.237], [4.716, 5.544, 7.498], [0.848, 0.635, 10.726], [10.43, 6.488, 8.954], [6.643, 5.344, 5.837], [5.637, 10.237, 8.76], [2.336, 6.854, 8.154], [2.965, 3.714, 7.38], [6.07, 1.26, 8.391], [6.424, 1.798, 12.42], [5.912, 5.716, 13.729], [10.417, 3.417, 6.447], [4.815, 8.59, 6.441], [8.381, 9.894, 11.628], [9.85, 0.458, 8.48], [7.417, 6.473, 13.747], [1.711, 8.373, 16.606], [2.087, 2.309, 12.29], [1.669, 7.179, 10.77], [3.967, 4.629, 5.174], [7.546, 1.38, 7.744], [0.984, 8.976, 9.046], [3.987, 9.789, 12.361], [3.644, 0.997, 6.656], [3.87, 9.921, 6.226], [9.304, 4.615, 6.217], [4.378, 3.191, 11.546], [1.226, 3.705, 5.465], [9.127, 5.643, 9.402], [7.973, 2.077, 12.776], [8.76, 9.914, 6.398], [3.258, 1.998, 5.409], [0.059, 10.141, 9.696], [2.365, 10.039, 12.567], [5.916, 2.109, 9.762], [8.272, 2.114, 14.355], [8.823, 0.858, 12.14], [2.073, 2.758, 8.332], [10.745, 4.201, 18.433], [3.682, 8.406, 22.424], [9.094, 2.92, 18.908], [8.931, 9.78, 20.224], [1.93, 7.292, 22.709], [1.996, 1.723, 20.596], [0.581, 0.814, 13.637], [10.74, 1.668, 18.78], [8.979, 1.789, 20.62], [1.938, 2.792, 16.918], [5.422, 1.919, 20.61], [5.456, 3.604, 16.768], [3.927, 0.43, 20.103], [3.442, 5.895, 20.145], [5.612, 9.912, 19.89], [10.68, 9.879, 23.812], [8.929, 3.476, 24.238], [5.428, 3.476, 24.245], [10.258, 6.733, 18.234], [8.932, 0.671, 24.187], [1.932, 8.73, 24.236], [6.851, 8.321, 15.628], [1.797, 7.081, 20.493], [1.792, 4.55, 20.366], [10.679, 8.406, 22.422], [8.928, 8.728, 24.238], [5.429, 5.919, 24.188], [3.681, 4.626, 23.814], [10.677, 0.629, 22.227], [3.682, 9.876, 23.814], [1.927, 5.92, 24.181], [0.436, 9.244, 18.653], [1.926, 0.672, 24.184], [0.339, 0.249, 20.141], [7.03, 3.311, 15.586], [3.737, 1.724, 18.583], [7.18, 9.877, 23.814], [3.682, 3.156, 22.423], [8.928, 2.041, 22.712], [7.765, 5.087, 16.252], [7.176, 3.157, 22.424], [3.682, 0.63, 22.232], [5.43, 8.727, 24.241], [1.997, 3.03, 18.984], [7.174, 5.88, 22.232], [8.335, 9.985, 17.689], [7.177, 8.408, 22.422], [3.575, 9.714, 17.821], [10.679, 5.879, 22.228], [8.928, 7.292, 22.712], [7.178, 4.625, 23.816], [9.027, 8.355, 18.722], [5.326, 6.747, 20.586], [10.612, 5.711, 19.987], [6.242, 4.147, 13.971], [8.597, 0.694, 16.161], [1.932, 3.478, 24.238], [3.681, 5.88, 22.23], [5.433, 0.67, 24.19], [8.834, 2.743, 16.841], [8.931, 5.918, 24.182], [5.372, 3.004, 18.664], [7.222, 6.04, 20.123], [10.681, 3.154, 22.423], [5.43, 7.289, 22.713], [1.931, 2.041, 22.71], [10.681, 4.626, 23.811], [10.277, 5.206, 12.642], [7.252, 0.494, 20.129], [7.338, 7.246, 18.498], [5.429, 2.039, 22.714], [7.178, 0.631, 22.23], [2.283, 9.707, 20.001], [3.76, 4.293, 18.943], [5.806, 6.12, 17.027], [2.931, 1.225, 14.987], [10.024, 5.112, 16.326], [9.587, 7.245, 15.258], [0.594, 3.537, 14.816], [8.129, 8.022, 14.459], [7.205, 1.975, 18.749], [6.346, 4.7, 19.026], [0.861, 9.083, 14.495], [0.029, 7.806, 12.738], [2.117, 6.867, 13.834], [0.251, 0.779, 16.144], [1.192, 6.443, 12.411], [9.052, 9.713, 14.862], [6.612, 1.204, 16.021], [9.021, 7.143, 20.557], [4.752, 0.022, 15.799], [3.349, 7.068, 18.405], [2.27, 8.583, 18.287], [5.063, 6.286, 14.95], [8.822, 4.607, 20.037], [9.553, 9.321, 10.679], [4.719, 9.746, 13.773], [1.349, 2.017, 15.404]]}, "notes_on_the_results": {"known_limit": "Where our DFT code holds a lanthanide's 4f shell in the core, it uses pslibrary's PAW files with an added f projector. That projector was set by agreement with VASP, so a repeat in VASP isn't wholly independent. "}, "run_times": ["melt and quench of 2 cells with the learned potential PET-MAD, 64 runs (170 atoms): 2,180 to 5,684 s each on 4 vCPUs (AMD EPYC, Intel Xeon).", "r²SCAN relaxation in our DFT code, 128 runs (170 atoms): 143 to 1,262 s each on 16 vCPUs (AMD EPYC, Intel Xeon).", "HSE06 single point in our DFT code, 4 runs (170 atoms): 430 to 771 s each on 16 vCPUs (AMD EPYC, Intel Xeon)."]}